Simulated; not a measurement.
{"what": "Modifying a surface, as before an etch: O replaced by 2 F, on a rearranged form of bare monoclinic HfO₂(001)", "coverage": "12 exchanges in the cell, which is 11.4 per nm², or 3 for each (1×1) cell of the unreconstructed face", "series": "The coverage changes, through 1, 3, 6, 9 and 12 in the cell.", "method": "Plane-wave PAW DFT in our DFT code, with a smooth cutoff centred on 570 eV, a Γ-centred 2×2 mesh, a dipole correction, and Gaussian smearing of 0.02 eV, extrapolated to zero. Slabs and gases were relaxed in r²SCAN+rVV10. RPBE, rev-vdW-DF2 and HSE06 are single points on the r²SCAN+rVV10 structures and lattice, and of those only rev-vdW-DF2 has dispersion. The cell keeps the untreated lattice, so a modified layer can be strained. Energies have no zero-point, thermal or spin–orbit terms, and none is a barrier. Each slab's energy had a search for lower electronic states, spin-polarised ones included (a lighter one in HSE06). Each gas is the lowest of a few shapes, in each functional's own lowest spin, which needn't be the measured ground state.", "starting_surface": "Hf₃₂O₆₄, over 105.5 Å². The slab was cut from the bulk crystal, with 4 trilayers, of which the lowest is held. Its back is bare and relaxed. All that, and any count in its name, describes the surface as it was first made. A further search with nothing added, on learned potentials and then in DFT, found a rearranged form, which is the start here. Its energy against the first, in eV a cell, is -0.35 in r²SCAN+rVV10, -0.07 in RPBE and -0.15 in rev-vdW-DF2. Back bonds broken: 2 Hf–O. New ones: 2 Hf–O. A real surface needn't have this form.", "search": "Basin hopping with short anneals, on the learned potentials PET-MAD-XS and PET-MAD-S (1.6), which have no spin, tried 20,432 structures, with the added atoms on the surface, in its bonds and beneath it. From the lowest, 200 more were tried on another learned potential. The lowest from a search that began on the surface as it was first made was a start and a candidate too. The lowest structures on like materials were also tried here, first on a learned potential. The surface's own atoms could move, but none was added or lost beyond the exchange, which fixes only the net composition. A structure didn't count if a molecule had come off, if two like added atoms had bonded, if one lay among the held atoms, or if it stood over 6 Å above the starting top. DFT calculated 17 of them and relaxed 7, with PET-MAD-S choosing the optimiser's steps. The lowest in this cell needn't be the real surface's form, nor one that it can reach.", "known_errors": "This surface's values haven't been checked against measurements. On elemental metals, r²SCAN+rVV10 overbound 14 measured adatoms by a mean 12% of their bonds (0.41 eV), and RPBE erred by 5%. Against nine measured enthalpies of reactions among main-group gases, the bare electronic energies were off by a mean 2% (0.16 eV) in r²SCAN+rVV10, 8% in RPBE, 5% in rev-vdW-DF2 and 2% in HSE06. Against four of tungsten's fluorides, which also lack spin–orbit coupling, r²SCAN+rVV10 overbound by a mean 7% (0.9 eV). Removal energies haven't been checked against measurements, and aren't etch rates. They can jump by several eV between coverages, with how well the hole heals. Of about 1,600 whose remaining atoms another calculation also reached, a fifth were over 10% lower with the rest in its lowest known form. RPBE's removal energies can be far below the others'. In one test each on Si, TiN and HfO₂, relaxing the slabs in RPBE at its own volume raised them by 1, 5 and 19% (up to 0.65 eV), which closed under a fifth of that difference. A second search, twice as hard and from another seed, ended over 0.05 eV a cell above or below the first in 3 of 78 plain overlayers, and in 33 of 76 rebuilt layers. Those 33 differed by a median 3% of the mean reaction energy (0.04 eV), and four by over 10%. On the same structures and one k-point, VASP differed from our DFT code by a mean 0.7% in both 173 reaction energies (0.01 eV) and 100 removal energies (0.03 eV). Lower structures can still have been missed. A rebuilt layer's shift of levels depends on the structure that its search ended in, which all the methods share. In 76 such layers a second search moved it by a mean 22% (0.24 eV) in r²SCAN+rVV10, and by up to 2 eV, with a change of sign. It moved 78 plain overlayers' shifts by a mean 4%, and seven of those by 0.05 to 0.5 eV.", "lowest_structure_in_r²SCAN+rVV10": "Back bonds broken in the cell, besides those of the atoms that were exchanged: 12. Added atoms that lie beneath a neighbour: 4. Atoms other than H, N, O, S and halogens that lie over 1.2 Å from the starting places that they best match: 8 Hf (up to 2.3 Å). With so many moved, another matching of the atoms could give far fewer broken and new bonds. New bonds among the surface's own atoms: 8 Hf–O.", "reaction_energies_eV (negative is downhill)": [{"reaction": "O(surface) + 2 HF(g) → 2 F(surface) + H₂O(g)", "mean_from_the_starting_surface": {"r²SCAN+rVV10": -2.03, "RPBE": -1.28, "rev-vdW-DF2": -1.71, "HSE06": -1.69}, "methods_on_its_sign": "they agree", "mean_from_9_to_12_in_the_cell": {"r²SCAN+rVV10": -1.61, "RPBE": -0.66, "rev-vdW-DF2": -1.24, "HSE06": -1.2}}, {"reaction": "O(surface) + F₂(g) → 2 F(surface) + 1/2 O₂(g)", "mean_from_the_starting_surface": {"r²SCAN+rVV10": -5.17, "RPBE": -4.31, "rev-vdW-DF2": -4.71, "HSE06": -4.89}, "methods_on_its_sign": "they agree"}], "taking_off_an_atom": {"about": "The energy to take one atom of the surface into the gas, alone or with ligands from within 5 Å. PET-MAD-S ranked up to 12 unlike atoms that have enough within that reach, mostly with only their own and the nearest others, and DFT relaxed what the easiest of those left behind. That had no further search, so each value is an upper bound on its reaction's energy in this cell. A lone atom was taken from a modified site. Bonds and moves are net changes, since a like atom can drop into the hole. Only these products were tried.", "from_this_surface": [{"leaves_as": "HfF₄(g)", "its_unpaired_electrons_in_r²SCAN+rVV10": 0, "energy_eV": {"r²SCAN+rVV10": 6.56, "RPBE": 2.98, "rev-vdW-DF2": 5.37, "HSE06": 5.06}, "methods_on_the_sign": "they agree", "bonds_cut": {"Hf–O": 2, "Hf–F": 5}, "its_ligands": "It had 4 of its 4 ligands already.", "atoms_tried": 2, "largest_move_of_the_rest_Å": 0.51}]}, "the_modified_layer": {"about": "All in r²SCAN+rVV10, as means over each group. For the surface's own atoms, two numbers are the values before and after the modification. Bonds are judged by distance. A back bond joins two of the starting surface's atoms, other than H and terminal groups, and counts as broken once it's 25% longer or another atom has gone into it. ICOHP (more negative for a stronger covalent bond, and not a bond energy) and the bond order ICOBI come from our DFT code's own, still provisional projection, and compare only between bonds of the same elements. Bader's charges are left out where their basins are in doubt. Löwdin's depend on the projection, and show only trends.", "added_atoms": [{"atoms": "20 F, bonded to 2 Hf", "height_over_those_Å": 0.74, "Bader_charge_e": -0.76, "Löwdin_charge_e": -0.44, "F–Hf": {"length_Å": 2.104, "range_Å": [2.03, 2.21], "ICOHP_eV": -4.15, "ICOBI": 0.41}}, {"atoms": "4 F, bonded to 3 Hf, with at least one of those over 0.6 Å above it", "height_over_those_Å": 0.3, "Bader_charge_e": -0.8, "Löwdin_charge_e": -0.45, "F–Hf": {"length_Å": 2.236, "range_Å": [2.16, 2.36], "ICOHP_eV": -2.88, "ICOBI": 0.27}}], "lowest_and_highest_added_atom_over_the_starting_top_Å": [-3.87, 0.54], "mean_distance_to_the_nearest_like_added_atom_Å": {"F": 2.61}, "the_surface's_atoms": [{"atoms": "8 Hf, bonded to 2 F of the added atoms", "rise_Å": -0.03, "Bader_charge_e": [2.72, 2.77], "change_of_Löwdin_charge_e": 0.06, "back_bonds_an_atom": {"before": 7.0, "kept": 5.0, "broken": 1.0, "lost_in_the_exchange": 1.0, "new": {"O": 0.5}}, "kept_back_bonds": {"to": "O", "length_Å": [2.141, 2.123], "ICOHP_eV": [-4.55, -4.69], "ICOBI": [0.536, 0.554]}}, {"atoms": "4 Hf, bonded to 4 F of the added atoms", "rise_Å": 0.38, "Bader_charge_e": [2.66, 2.82], "change_of_Löwdin_charge_e": 0.2, "back_bonds_an_atom": {"before": 6.0, "kept": 3.0, "lost_in_the_exchange": 3.0}, "kept_back_bonds": {"to": "O", "length_Å": [2.196, 2.048], "ICOHP_eV": [-3.96, -5.48], "ICOBI": [0.461, 0.668]}}, {"atoms": "4 Hf, bonded to 5 F of the added atoms", "rise_Å": 0.31, "Bader_charge_e": [2.64, 2.83], "change_of_Löwdin_charge_e": 0.18, "back_bonds_an_atom": {"before": 5.0, "kept": 1.0, "broken": 1.0, "lost_in_the_exchange": 3.0, "new": {"O": 1.0}}, "kept_back_bonds": {"to": "O", "length_Å": [2.049, 2.008], "ICOHP_eV": [-5.6, -6.2], "ICOBI": [0.684, 0.802]}}], "broken_back_bonds_in_the_cell": 12}, "levels_eV": {"about": "The edges are the highest filled and lowest empty levels on the mesh, from the vacuum over the top face. The whole slab's are often states of its untreated back, so the upper half's take only levels with a third or more of their weight above about the starting slab's middle, and can jump by 1 eV or more as a level crosses that share. They are a thin slab's, which may be surface states, and aren't the bulk's ionisation energy or electron affinity.", "edges": {"r²SCAN+rVV10": {"before": {"whole_slab": [-7.71, -3.46], "upper_half": [-8.09, -3.24]}, "after": {"whole_slab": [-7.29, -3.0], "upper_half": [-7.95, -2.87]}}, "HSE06": {"before": {"whole_slab": [-8.45, -3.1], "upper_half": [-8.83, -2.92]}, "after": {"whole_slab": [-8.02, -2.62], "upper_half": [-8.72, -2.42]}}}, "rise_of_the_vacuum_level_over_the_held_atoms'_potential": {"r²SCAN+rVV10": -0.47, "RPBE": -0.42, "rev-vdW-DF2": -0.44, "HSE06": -0.5}}, "other_structures": {"others_that_r²SCAN+rVV10_relaxed_to_within_0.01_to_0.2_eV_a_cell": 0}, "structure": {"about": "Relaxed in r²SCAN+rVV10, in Cartesian Å, and without its 32 deepest atoms.", "cell": [[10.179, 0.0, 0.0], [0.0, 10.368, 0.0], [0.0, 0.0, 29.0]], "added": ["F 0.90 2.78 12.57", "F 5.99 7.96 12.57", "F 5.99 2.78 12.57", "F 0.90 7.96 12.57", "F 5.85 0.19 12.55", "F 5.85 5.37 12.55", "F 0.76 5.37 12.55", "F 0.76 0.19 12.55", "F 3.39 5.28 11.85", "F 8.47 0.10 11.85", "F 3.39 0.10 11.85", "F 8.47 5.28 11.85", "F 8.35 7.88 11.82", "F 3.26 7.88 11.82", "F 3.26 2.70 11.82", "F 8.34 2.70 11.82", "F 8.73 4.04 9.58", "F 3.64 4.04 9.58", "F 3.64 9.22 9.58", "F 8.73 9.22 9.58", "F 6.27 8.37 8.16", "F 1.18 8.37 8.16", "F 1.18 3.18 8.16", "F 6.27 3.18 8.16"], "others": ["Hf 9.97 3.96 11.34", "Hf 4.88 9.14 11.34", "Hf 4.88 3.96 11.34", "Hf 9.97 9.14 11.34", "Hf 1.80 1.35 11.15", "Hf 1.80 6.53 11.15", "Hf 6.89 1.35 11.15", "Hf 6.89 6.53 11.15", "O 5.33 2.26 10.26", "O 5.33 7.45 10.26", "O 0.25 2.26 10.26", "O 0.25 7.45 10.26", "O 1.13 4.86 10.14", "O 6.22 10.04 10.14", "O 6.22 4.86 10.14", "O 1.13 10.04 10.14", "O 2.85 6.57 9.37", "O 2.85 1.38 9.37", "O 7.94 1.38 9.37", "O 7.94 6.57 9.37", "Hf 4.34 2.32 8.39", "Hf 4.34 7.51 8.39", "Hf 9.42 2.32 8.39", "Hf 9.42 7.51 8.39", "Hf 2.08 5.04 8.12", "Hf 2.08 10.23 8.12", "Hf 7.17 5.04 8.12", "Hf 7.17 10.23 8.12", "O 0.35 5.97 7.75", "O 5.44 5.97 7.75", "O 0.35 0.79 7.75", "O 5.44 0.79 7.75", "O 3.65 9.02 7.12", "O 3.65 3.83 7.12", "O 8.74 3.83 7.12", "O 8.74 9.02 7.12", "O 3.17 1.31 6.78", "O 3.17 6.49 6.78", "O 8.26 6.49 6.78", "O 8.26 1.31 6.78", "O 1.41 4.44 6.12", "O 6.50 4.45 6.12", "O 1.41 9.63 6.12", "O 6.50 9.63 6.12", "Hf 4.74 0.21 5.79", "Hf 9.83 5.40 5.79", "Hf 4.74 5.40 5.79", "Hf 9.83 0.22 5.79", "Hf 2.47 8.05 5.48", "Hf 7.56 2.87 5.48", "Hf 2.47 2.87 5.48", "Hf 7.56 8.05 5.48"]}, "run_times": ["r²SCAN+rVV10 relaxation of the starting surface in our DFT code, with other functionals' single points, 2 runs (96 atoms): 621 to 896 s each on 16 vCPUs (AMD EPYC).", "r²SCAN+rVV10 relaxations of a gas in our DFT code, with other functionals' single points, 5 runs (2 to 5 atoms): 143 to 1,851 s each on 8 vCPUs (AMD EPYC).", "relaxations with the treatment undone, on the learned potential PET-MAD-S (1.6): 146 s on 16 vCPUs (Intel Xeon).", "HSE06 single points in our DFT code, from r²SCAN+rVV10's states, 2 runs (96 to 103 atoms): 2,019 to 2,429 s each on 32 vCPUs (AMD EPYC, Intel Xeon).", "basin hopping on the learned potentials PET-MAD-XS and PET-MAD-S (1.6), 2 runs (108 atoms): 2,837 to 3,588 s each on 16 vCPUs (AMD EPYC).", "random changes to structures, with no calculation: 9 s on 4 vCPUs (AMD EPYC).", "relaxations with a learned potential, and not DFT, 2 runs (108 atoms): 1 to 33 s each on one shared H100.", "r²SCAN+rVV10 relaxations of a coverage's candidates in our DFT code, with other functionals' single points (108 atoms): 3,789 s on 16 vCPUs (AMD EPYC 9755).", "r²SCAN+rVV10 relaxations of the surfaces that products leave behind, in our DFT code, with other functionals' single points (103 atoms): 871 s on 16 vCPUs (Intel Xeon)."]}